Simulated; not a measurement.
{"formula": "Tl2MnVF6", "space_group": "Fm-3m", "property": "band gap", "method": {"name": "HSE06, without phonons or spin–orbit coupling, but for the values that name the coupling", "program": "dft", "known_error": "In our tests on 44 magnetic insulators of 3d metals, HSE06 missed the measured gap, mostly an edge of absorption, by 0.7 eV on average, and was usually too wide."}, "notes": ["HSE06 can hold up moments and open a false gap in a compound that is really a metal, as many with one d electron or a mixed valence are.", "That is with the moments along c, and is only an estimate, since a magnet's band edges may be other states in the two methods.", "The remaining notes are on the crystal's structure and ground state.", "r²SCAN+U can choose the wrong magnetic order, or give one to a crystal that really has none."], "caution": "The crystal's structure or ground state is in some doubt; see the notes after the results.", "structure": {"cell": {"a": 8.434}, "sites": [["Tl", "8c", 0.25, 0.25, 0.25], ["Mn", "4a", 0, 0, 0], ["V", "4b", 0.5, 0.5, 0.5], ["F", "24e", 0.2517, 0, 0]], "relaxed_in": "r²SCAN+U (U = 1.7 eV on Mn and 1 eV on V)", "starting_structure": "a calculated one from the Alexandria database"}, "values": {"band_gap_eV": 2.22, "gap_type": "direct", "valence_top_at": "X", "conduction_bottom_at": "X", "least_direct_gap_eV": 2.22, "band_gap_with_spin_orbit_eV": 2.0, "sizes_of_the_largest_moments_within_atomic_spheres_μB": {"Mn": 4.28, "V": 2.27}}, "ground_state": {"method": "r²SCAN+U", "program": "dft", "energy_above_hull_meV_per_atom": 2, "band_gap_eV": 1.38, "band_gap_with_spin_orbit_eV": 1.16, "magnetic_order": "ferrimagnetic", "kind_of_order_is_decided_in_this_method": false}, "notes_on_the_results": {"notes": ["Both edges belong to the minority spin.", "The gap with spin–orbit coupling is HSE06's, less the 0.22 eV that the coupling takes from the gap in r²SCAN+U on this structure.", "The remaining notes are on the crystal's structure and ground state.", "The magnetic order is undecided, since the lowest states are too close to rank with confidence."]}, "run_times": {"this_property": ["HSE06 single point (10 atoms, 4×4×4 k-mesh, spin-polarised): 13 s on 16 vCPUs (Intel Xeon)."]}}